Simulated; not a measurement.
{"formula": "NaCa2Si3O8(OH)", "space_group": "P-1", "property": "effective masses", "method": {"name": "r²SCAN without spin–orbit coupling or phonons, as the bare bands' conductivity masses, averaged over each edge's carriers at 300 K", "program": "The DFT code and BoltzTraP2 26.3.1", "known_error": "We have no test on bands as narrow as its holes', whose masses depend strongly on the functional, and whose real carriers often hop as small polarons, while in our tests the electrons' masses of 12 semiconductors were 8% off HSE06's."}, "notes": ["A carrier's mass is the harmonic mean over directions.", "The distance to the next band is the least at one k-point, among the states within 0.1 eV of the edge.", "A density-of-states mass gives the effective density of states at 300 K, and can lie under the conductivity mass where a band isn't parabolic.", "Values are capped at 50 mₑ. A heavier mass is only rough, and the interpolation's noise can make it far too light.", "Coordinates of k are in the reciprocal axes of the conventional cell.", "The remaining notes are on the crystal's structure and ground state.", "The gap in r²SCAN is typically 20 to 30% too narrow, by our tests."], "structure": {"cell": {"a": 7.027, "b": 7.033, "c": 7.971, "alpha": 102.44, "beta": 95.27, "gamma": 90.71}, "sites": [["Na", "2i", 0.1579, 0.2444, 0.4459], ["Ca", "2i", 0.3572, 0.9049, 0.1441], ["Ca", "2i", 0.3588, 0.4159, 0.1528], ["H", "2i", 0.032, 0.1354, 0.1639], ["Si", "2i", 0.1536, 0.5466, 0.784], ["Si", "2i", 0.1637, 0.0989, 0.7797], ["Si", "2i", 0.3552, 0.7645, 0.5486], ["O", "2i", 0.0405, 0.9946, 0.1858], ["O", "2i", 0.0431, 0.3464, 0.1808], ["O", "2i", 0.1137, 0.3085, 0.7346], ["O", "2i", 0.2256, 0.5895, 0.6022], ["O", "2i", 0.2263, 0.9644, 0.5986], ["O", "2i", 0.3224, 0.6038, 0.9388], ["O", "2i", 0.3267, 0.1125, 0.936], ["O", "2i", 0.3746, 0.7132, 0.3458], ["O", "2i", 0.4461, 0.2028, 0.3296]], "relaxed_in": "r²SCAN", "starting_structure": "a measured one from the Crystallography Open Database"}, "values": {"electron_mass_mₑ": 0.49, "electron_masses_by_direction_mₑ": {"along b": 0.47, "at 17° from [10−1]": 0.48, "at 12° from [101]": 0.51}, "electron_density_of_states_mass_mₑ": 0.48, "effective_density_of_conduction_states_at_300_K_per_cm3": 8.4e+18, "conduction_bottom_at": "Γ", "distance_to_the_next_conduction_band_eV": 1.42, "hole_mass_mₑ": 29, "hole_masses_by_direction_mₑ": {"at 20° from [111]": 18, "at 18° from [10−1]": 30, "at 16° from [1−10]": "over 50"}, "hole_density_of_states_mass_mₑ": 20, "effective_density_of_valence_states_at_300_K_per_cm3": 2.2e+21, "valence_top_at": "near k = (0.22, 0.33, −0.29)", "distance_to_the_next_valence_band_eV": 0.0}, "ground_state": {"method": "r²SCAN", "program": "dft", "energy_above_hull_meV_per_atom": 0, "magnetic_order": "none"}, "notes_on_the_results": {"notes": ["Holes, whose edge lies at a point near k = (0.22, 0.33, −0.29): 17.6 mₑ at 20° from [111], 30.0 at 18° from [10−1] and 78 at 16° from [1−10], with a harmonic mean of 29.2. Their density-of-states mass, with all bands and valleys, is 19.7 mₑ. At the edge's own wavevector, the next band lies 0.11 eV lower. Among the states within 0.1 eV of the edge, that vertical distance falls to zero."]}, "run_times": {"this_property": ["r²SCAN single point with band energies, 6 runs (32 atoms, 24 k-points): from 7 s (bands at 1 k-point) to 63 s (bands at 320 k-points) on 16 vCPUs (AMD EPYC), summing to 3.2 min.", "BoltzTraP2, band interpolation and Boltzmann transport (32 atoms, 8 bands, 600 irreducible k-points): 8 s on 4 vCPUs (AMD EPYC).", "Together these used 52 vCPU-minutes."]}}